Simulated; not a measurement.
{"formula": "Pd3CuAu", "space_group": "C2/c", "property": "band gap", "method": {"name": "HSE06, without phonons or spin–orbit coupling", "program": "dft", "known_error": "In our tests HSE06 closed several narrow gaps, of up to 0.3 eV, and an optical one of 0.75 eV. A zero can also be false where the real crystal has a lower symmetry."}, "values": {"band_gap_eV": 0.0, "band_gap_with_spin_orbit_eV": null}, "structure": {"cell": {"a": 4.798, "b": 13.747, "c": 4.804, "beta": 110.57}, "sites": [["Pd", "4e", 0, 0.0495, 0.25], ["Pd", "4e", 0, 0.2495, 0.25], ["Pd", "4e", 0, 0.4481, 0.25], ["Cu", "4e", 0, 0.8519, 0.25], ["Au", "4e", 0, 0.652, 0.25]], "relaxed_in": "r²SCAN", "starting_structure": "a calculated one from the Alexandria database"}, "ground_state": {"method": "r²SCAN", "program": "dft", "energy_above_hull_meV_per_atom": 13, "band_gap_eV": 0.0, "band_gap_with_spin_orbit_eV": 0.0, "magnetic_order": "none"}, "notes_on_the_results": {"notes": ["HSE06 with spin–orbit coupling wasn't run, since so plain a metal would have no gap with it either."]}, "run_times": {"this_property": ["HSE06 single point with band energies (10 atoms, 100 k-points, bands at 13 k-points): 35 s on 16 vCPUs (AMD EPYC)."]}}